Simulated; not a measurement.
{"subject": "A step of wet etching: the In–Sb bond of In(OH)₂(H₂O)–SbH₂, attacked in water by Br₂, as an oxidant, with 3 further water molecules", "context": "The cluster is a free molecule that stands for one site of InSb, with no lattice to hold it. A metal starts with at most four neighbours here, fewer than it has in many solids, and so may react far more easily than its film. Its levels include its uptake of water, which is taken to be fast, so they aren't like for like with a nonmetal's. It can take up only the case's own few waters, which it shares with any second metal, so it may still have too few. The etchant is met in bromine water, and HBr with an oxidant. Clusters and etchants are crossed systematically, so this needn't be a workable etch, and one step's rate isn't a film's etch rate.", "cluster_smiles": "[OH][In:1]([OH])(<-[OH2])[SbH2:2]", "etchant_smiles": "[Br:3][Br:4]", "numbered_atoms": "1 is the centre, 2 leaves it, and 3 or an atom like it attacks, and parts from 4. Protons on N, O, S and halogens are free to move, so the names are of the starting forms.", "total_charge": 0, "method": {"search": "A learned potential (OrbMol-v2), with a correction for the solvent that we fitted to DFT, searched at random for the complexes, intermediates and saddles, with protons passing directly or by way of the other molecules. It kept only paths on which the named etchant breaks the named bond, though a water may bind the centre too, and which leave the cluster's other bonds whole. So an attack by another of the molecules, on another bond or on a capping group may be faster. Most of that search ran on a quicker network that we taught to copy the potential, which then refined the lowest. A second search tried more of the waters on each metal, and other ways of sharing them and their protons, at the minima and saddles of the likelier paths, and a third did so again at those that then seemed to decide the barrier. DFT converged those that seemed clearly lower, and ωB97M-V chose among them. B3LYP-D4 binds each of a metal's ligands about 10 kJ/mol more weakly than ωB97M-V. That, and its liking for H₃O⁺, were then allowed for in choosing those forms, the paths and the side wells. All structures are closed shells, so no path by way of radicals, or of the solid's own electrons and holes, was searched.", "structures_and_vibrations": "B3LYP-D4 in PySCF, in a C-PCM continuum of water with SMD's radii (but at least 2 Å for metals), then converged the lowest candidates, followed each saddle downhill to both its ends by relaxations in short steps, and gave the vibrations, by differences of its forces. Its basis is def2-SVP on H to F, and def2-TZVP on heavier atoms without the main groups' f functions, with diffuse functions on N, chalcogens and halogens. Every structure, vibration and energy here is from DFT or beyond. ", "energies": "Final energies are single points by PySCF, in the def2-TZVPD basis with density fitting, in SMD's continuum of water at 25 °C, with SMD18's radii for Br and I and at least 2 Å for each metal. Elements past Kr have def2's scalar-relativistic core potentials, and there is no other relativity, no spin–orbit coupling and no counterpoise correction. The second continuum is C-PCM, with 1.2 times the van der Waals radii (1.32 Å for H, and at least 2.4 Å for metals) and no surface tensions. The values in a vacuum are on the same structures. There most ions with two or more negative charges don't bind their last electrons, which only the basis holds in. CCSD(T) is a composite estimate of its basis limit in a vacuum, with ωB97M-V's solvation energy added: Hartree–Fock in quadruple zeta, MP2's correlation extrapolated from triple and quadruple zeta (both by PySCF), and Psi4's DLPNO-CCSD(T) less its local MP2 in triple zeta, with its normal cut-offs, but for a tight one on pairs and looser ones on triples. The bases are jun-cc-pV(n+d)Z for H, B to F and Al to Cl, cc-pwCVnZ for the d block, and aug-cc-pwCVnZ less its highest diffuse shell for the heavier p block, with core potentials from Cu on. The d block's outer cores and the heavier p block's d shells are correlated, and other cores are frozen. On 14 small reactions of ours, the local approximation was 0.014 eV (0.6% of their mean size) from canonical CCSD(T) on average, and at most 0.04 eV (3%), and bound every complex a little too weakly.", "charges_and_bond_orders": "Charges, Wiberg's bond orders (both in intrinsic atomic orbitals) and frontier levels are ωB97M-V's in SMD. Atoms are numbered by their lines in that point's own structure, and angles are in degrees.", "free_energies": "A free energy adds to each method's energy the zero-point and thermal terms of a rigid rotor and harmonic oscillator, with Grimme's free-rotor entropy for soft modes, at 1 mol/L. Each state is the lowest arrangement that was found for it, with no symmetry number or entropy of conformers, so values are for one bond. Changes of conformer and of hydrogen bonds, the moves of protons away from an intermediate's centre or within the reactants' and products' complexes, and a metal's uptake of water are all taken to be fast.", "barriers_and_rates": "The barrier is the largest rise in free energy along the path, from the separate reactants, their complex, or any intermediate that is reached before that rise's top. B3LYP-D4, with estimated thermal terms, judges which minima off the path are so reached. But where such a minimum seemed deep enough to raise the barrier, and its way in lay within about 30 kJ/mol of that top, ωB97M-V at 25 °C settles it for all methods. Every method's barrier is along the path that is lowest by ωB97M-V, which needn't be its own lowest. Rates are Eyring's, with no tunnelling or recrossing. The continuum is that of pure water at 25 °C at every temperature, which is a rough stand-in for a hot or concentrated bath, and its own entropy is counted in the energy. Bringing molecules together costs a gas's entropy here, so a barrier from the separate reactants probably grows too fast with temperature, by roughly 15 kJ/mol in 100 K, and these rates give no reliable activation energy."}, "known_errors": "These calculations missed their check against measurements, in every method. On 31 measured rates of molecules in water, ωB97M-V's barriers are 13 kJ/mol (17%) off on average, which is over a hundredfold in rate. It orders 49 of 53 clearly different pairs of molecules' rates rightly, but its differences are about as far off as the measured ones are large. Against 19 etch rates of Si, Ge and their compounds, each taken as one site's barrier, it's 27 kJ/mol (30%) off, and orders only 16 of 21 clear pairs rightly, so it doesn't predict selectivities. Its 22 activation energies are 30 kJ/mol (51%) too low on average. No molecule tested an oxidation, fluoride's attack on Si, or any bond of Si or Ge but Si–O, and nothing tested HfO₂, ZrO₂, a low-k film or any III–V compound but AlN. For metals, ωB97M-V's barriers are 15 kJ/mol (29%) too low on average for eight exchanges on dissolved Al and Ga. Against nine etch rates of metals' oxides they are 44 (54%) too low, and order only 8 of 14 clear pairs rightly. The products' complex is the lowest oxidised form that was found, which may lie further steps beyond the last saddle. In our own tests, three new searches in place of the one, with an earlier and less thorough way of following them up, moved 102 barriers by 4 kJ/mol (6%) on average, 13 of them by over 10, and by at most 26. Converging and vibrating the structures again in a triple-zeta basis on every atom moved 21 smaller cases' barriers by 1.2 kJ/mol (1.4%) on average, and by at most 4. The forces leave out the grid's response. Adding it, on a finer grid, moved 34 structures' free energies by 0.3 kJ/mol on average (0.4% of a typical barrier), and by at most 3.", "separate_reactants": {"about": "The zero of every level is the cluster alone at 1 mol/L, and the etchant together with its waters at 1 mol/L, each in the continuum. Its metal has taken up no more water there, so the other levels include any that it then binds.", "cluster": {"centre": "In2", "centre's_charge": 1.25, "centre's_neighbours": [{"atoms": "In2–Sb5", "group": "SbH₂, which leaves", "length_ang": 2.779, "bond_order": 0.98, "charge": 0.1}, {"atoms": "In2–O1", "group": "OH₂", "length_ang": 2.359, "bond_order": 0.22, "charge": -0.73, "hydrogen_bonds_accepted": 0, "angle_from_the_leaving_atom": 110}, {"atoms": "In2–O3", "group": "OH", "length_ang": 2.087, "bond_order": 0.55, "charge": -1.02, "hydrogen_bonds_accepted": 0, "angle_from_the_leaving_atom": 129}, {"atoms": "In2–O4", "group": "OH", "length_ang": 2.087, "bond_order": 0.55, "charge": -1.03, "hydrogen_bonds_accepted": 0, "angle_from_the_leaving_atom": 123}], "highest_filled_eV": -8.595, "lowest_empty_eV": 0.283}, "etchant_with_its_waters": {"molecules": "Br₂ + 3 H₂O", "highest_filled_eV": -10.141}}, "mechanism": "oxidation in several steps", "lowest_path_found": [{"point": "held point 1", "what": "No lower saddle was found for this part, in which Sb5–Br7 forms and Br6–Br7 breaks. In its place this is the structure relaxed with Sb5–Br7 held apart, from which DFT falls to the bonded side when it's let go.", "force_left_on_that_bond_eV_per_ang": 0.14, "free_energy_at_25_C_kJ_per_mol": {"ωB97M-V": 13.9, "PBE0-D3(BJ)": 9.9, "r²SCAN-D4": 13.8, "LC-ωPBE-D3(BJ)": 8.7, "ωB97M-V in C-PCM": 2.7}, "energy_without_thermal_terms_by_ωB97M-V_kJ_per_mol": -59.7, "centre": "In2", "centre's_charge": 1.23, "centre's_neighbours": [{"atoms": "In2–Sb5", "group": "SbH₂, which leaves", "length_ang": 2.773, "bond_order": 1.0, "charge": 0.1}, {"atoms": "In2–O1", "group": "OH₂", "length_ang": 2.278, "bond_order": 0.28, "charge": -0.76, "hydrogen_bonds_accepted": 0, "angle_from_the_leaving_atom": 111}, {"atoms": "In2–O3", "group": "OH", "length_ang": 2.103, "bond_order": 0.52, "charge": -0.96, "hydrogen_bonds_accepted": 1, "angle_from_the_leaving_atom": 125}, {"atoms": "In2–O4", "group": "OH", "length_ang": 2.105, "bond_order": 0.5, "charge": -0.96, "hydrogen_bonds_accepted": 1, "angle_from_the_leaving_atom": 120}], "other_changing_bonds": [{"atoms": "Sb5–Br7", "length_ang": 4.185, "bond_order": 0}], "other_imaginary_modes_counted_as_real_per_cm": ["7i"]}, {"point": "intermediate 1", "what": "an intermediate with the bond whole, and no new group other than water on the metal, after the oxidant has split", "molecules": "InSbH₈O₄Br⁺ + Br⁻ + 2 H₂O", "free_energy_at_25_C_kJ_per_mol": {"ωB97M-V": -180.6, "PBE0-D3(BJ)": -177.7, "r²SCAN-D4": -181.1, "LC-ωPBE-D3(BJ)": -193.2, "ωB97M-V in C-PCM": -165.1}, "energy_without_thermal_terms_by_ωB97M-V_kJ_per_mol": -265.4, "centre": "In2", "centre's_charge": 1.51, "centre's_neighbours": [{"atoms": "In2–Sb5", "group": "SbH₂(Br), which leaves", "length_ang": 3.206, "bond_order": 0.34, "charge": 0.74}, {"atoms": "In2–O1", "group": "OH", "length_ang": 2.03, "bond_order": 0.65, "charge": -0.96, "hydrogen_bonds_accepted": 0, "angle_from_the_leaving_atom": 93}, {"atoms": "In2–O3", "group": "OH₂", "length_ang": 2.2, "bond_order": 0.33, "charge": -0.75, "hydrogen_bonds_accepted": 0, "angle_from_the_leaving_atom": 83}, {"atoms": "In2–O4", "group": "OH₂", "length_ang": 2.246, "bond_order": 0.3, "charge": -0.74, "hydrogen_bonds_accepted": 0, "angle_from_the_leaving_atom": 168}, {"atoms": "In2–O10", "group": "OH", "length_ang": 2.051, "bond_order": 0.58, "charge": -0.93, "hydrogen_bonds_accepted": 1, "angle_from_the_leaving_atom": 88}]}, {"point": "held point 2", "what": "No lower saddle was found for this part, in which Sb5–O9 forms. In its place this is the structure relaxed with Sb5–O9 held apart, from which DFT falls to the bonded side when it's let go.", "force_left_on_that_bond_eV_per_ang": 0.07, "free_energy_at_25_C_kJ_per_mol": {"ωB97M-V": -191.9, "PBE0-D3(BJ)": -178.0, "r²SCAN-D4": -188.3, "LC-ωPBE-D3(BJ)": -203.8, "ωB97M-V in C-PCM": -183.1}, "energy_without_thermal_terms_by_ωB97M-V_kJ_per_mol": -263.1, "note": "By ωB97M-V, with the thermal terms, it lies under a neighbouring minimum, and so is no barrier from that side.", "centre": "In2", "centre's_charge": 1.51, "centre's_neighbours": [{"atoms": "In2–Sb5", "group": "SbH₂(Br), which leaves", "length_ang": 3.251, "bond_order": 0.3, "charge": 0.72}, {"atoms": "In2–O1", "group": "OH", "length_ang": 2.078, "bond_order": 0.54, "charge": -0.94, "hydrogen_bonds_accepted": 1, "angle_from_the_leaving_atom": 92}, {"atoms": "In2–O3", "group": "OH₂", "length_ang": 2.259, "bond_order": 0.27, "charge": -0.71, "hydrogen_bonds_accepted": 0, "angle_from_the_leaving_atom": 164}, {"atoms": "In2–O4", "group": "OH", "length_ang": 2.067, "bond_order": 0.58, "charge": -0.99, "hydrogen_bonds_accepted": 0, "angle_from_the_leaving_atom": 90}, {"atoms": "In2–O8", "group": "OH₂", "length_ang": 2.263, "bond_order": 0.28, "charge": -0.72, "hydrogen_bonds_accepted": 0, "angle_from_the_leaving_atom": 80}, {"atoms": "In2–O10", "group": "OH₂", "length_ang": 2.265, "bond_order": 0.28, "charge": -0.72, "hydrogen_bonds_accepted": 0, "angle_from_the_leaving_atom": 85}], "other_changing_bonds": [{"atoms": "Sb5–O9", "length_ang": 3.648, "bond_order": 0}], "other_imaginary_modes_counted_as_real_per_cm": ["56i"]}, {"point": "intermediate 2", "what": "an intermediate with the bond whole, and no new group other than water on the metal, after the oxidant has split", "molecules": "InSbH₁₂O₆Br⁺ + Br⁻", "free_energy_at_25_C_kJ_per_mol": {"ωB97M-V": -201.6, "PBE0-D3(BJ)": -191.3, "r²SCAN-D4": -205.3, "LC-ωPBE-D3(BJ)": -212.7, "ωB97M-V in C-PCM": -200.9}, "energy_without_thermal_terms_by_ωB97M-V_kJ_per_mol": -285.8, "centre": "In2", "centre's_charge": 1.49, "centre's_neighbours": [{"atoms": "In2–Sb5", "group": "SbH₂(Br)(O), which leaves", "length_ang": 3.133, "bond_order": 0.36, "charge": 0.78}, {"atoms": "In2–O1", "group": "OH", "length_ang": 2.104, "bond_order": 0.49, "charge": -0.93, "hydrogen_bonds_accepted": 1, "angle_from_the_leaving_atom": 85}, {"atoms": "In2–O3", "group": "OH₂", "length_ang": 2.262, "bond_order": 0.27, "charge": -0.71, "hydrogen_bonds_accepted": 0, "angle_from_the_leaving_atom": 166}, {"atoms": "In2–O4", "group": "OH", "length_ang": 2.068, "bond_order": 0.58, "charge": -0.99, "hydrogen_bonds_accepted": 0, "angle_from_the_leaving_atom": 97}, {"atoms": "In2–O8", "group": "OH₂", "length_ang": 2.266, "bond_order": 0.28, "charge": -0.72, "hydrogen_bonds_accepted": 0, "angle_from_the_leaving_atom": 84}, {"atoms": "In2–O10", "group": "OH₂", "length_ang": 2.282, "bond_order": 0.28, "charge": -0.72, "hydrogen_bonds_accepted": 0, "angle_from_the_leaving_atom": 84}]}, {"point": "saddle 1", "what": "Between the two ends of its descents, In2–Sb5 breaks.", "unstable_mode_per_cm": "51i", "that_mode_mostly_changes": ["In2–Sb5"], "free_energy_at_25_C_kJ_per_mol": {"ωB97M-V": -173.1, "PBE0-D3(BJ)": -169.1, "r²SCAN-D4": -174.8, "LC-ωPBE-D3(BJ)": -182.5, "ωB97M-V in C-PCM": -153.1}, "energy_without_thermal_terms_by_ωB97M-V_kJ_per_mol": -265.3, "centre": "In2", "centre's_charge": 1.62, "centre's_neighbours": [{"atoms": "In2–Sb5", "group": "SbH₂(Br)(O), which leaves", "length_ang": 3.666, "bond_order": 0.16, "charge": 0.71}, {"atoms": "In2–O1", "group": "OH", "length_ang": 2.015, "bond_order": 0.69, "charge": -0.95, "hydrogen_bonds_accepted": 0, "angle_from_the_leaving_atom": 115}, {"atoms": "In2–O3", "group": "OH", "length_ang": 2.038, "bond_order": 0.61, "charge": -0.92, "hydrogen_bonds_accepted": 1, "angle_from_the_leaving_atom": 101}, {"atoms": "In2–O4", "group": "OH₂", "length_ang": 2.226, "bond_order": 0.31, "charge": -0.72, "hydrogen_bonds_accepted": 0, "angle_from_the_leaving_atom": 70}, {"atoms": "In2–O8", "group": "OH₂", "length_ang": 2.229, "bond_order": 0.31, "charge": -0.71, "hydrogen_bonds_accepted": 0, "angle_from_the_leaving_atom": 70}]}, {"point": "the products' complex", "molecules": "InSbH₈O₄Br₂ + 2 H₂O", "free_energy_at_25_C_kJ_per_mol": {"ωB97M-V": -284.6, "PBE0-D3(BJ)": -266.1, "r²SCAN-D4": -281.4, "LC-ωPBE-D3(BJ)": -290.6, "ωB97M-V in C-PCM": -297.6}, "energy_without_thermal_terms_by_ωB97M-V_kJ_per_mol": -374.6, "centre": "In2", "centre's_charge": 1.22, "centre's_neighbours": [{"atoms": "In2–Sb5", "group": "SbH₂(O), which leaves", "length_ang": 3.944, "bond_order": 0.04, "charge": 0.88}, {"atoms": "In2–O1", "group": "OH", "length_ang": 2.131, "bond_order": 0.43, "charge": -0.89, "hydrogen_bonds_accepted": 2}, {"atoms": "In2–O3", "group": "OH(Sb)", "length_ang": 2.235, "bond_order": 0.31, "charge": -0.84, "hydrogen_bonds_accepted": 0}, {"atoms": "In2–O4", "group": "OH₂", "length_ang": 2.305, "bond_order": 0.26, "charge": -0.74, "hydrogen_bonds_accepted": 0}, {"atoms": "In2–Br6", "group": "Br", "length_ang": 2.637, "bond_order": 0.68, "charge": -0.53, "hydrogen_bonds_accepted": 0}, {"atoms": "In2–Br7", "group": "Br", "length_ang": 2.641, "bond_order": 0.67, "charge": -0.54, "hydrogen_bonds_accepted": 0}, {"atoms": "In2–O8", "group": "OH₂", "length_ang": 2.324, "bond_order": 0.25, "charge": -0.74, "hydrogen_bonds_accepted": 0}]}], "barrier": {"at_25_C_kJ_per_mol": {"ωB97M-V": 28.5, "PBE0-D3(BJ)": 22.2, "LC-ωPBE-D3(BJ)": 30.2, "ωB97M-V in C-PCM": 47.8}, "range_over_the_methods_kJ_per_mol": 25.6, "that_range_as_percent_of_ωB97M-V's_barrier": 90, "by_ωB97M-V_it_runs": "from intermediate 2 to saddle 1", "its_parts_by_ωB97M-V_kJ_per_mol": {"energy_in_a_vacuum": 21.5, "the_continuum": -1.0, "zero_point_energy": 4.0, "thermal_enthalpy": -4.3, "minus_T_times_entropy": 8.3}, "the_same_rise_by_the_structures'_B3LYP-D4_kJ_per_mol": 21.2}, "rates": [{"celsius": 25, "barrier_by_ωB97M-V_kJ_per_mol": 28.5, "log10_of_the_rate_per_second_with_1_mol_per_L_of_etchant": {"ωB97M-V": 7.8, "PBE0-D3(BJ)": 8.9, "r²SCAN-D4": 7.5, "LC-ωPBE-D3(BJ)": 7.5, "ωB97M-V in C-PCM": 4.4}}, {"celsius": 80, "barrier_by_ωB97M-V_kJ_per_mol": 29.9, "log10_of_the_rate_per_second_with_1_mol_per_L_of_etchant": {"ωB97M-V": 8.5, "PBE0-D3(BJ)": 9.4, "r²SCAN-D4": 8.2, "LC-ωPBE-D3(BJ)": 8.2, "ωB97M-V in C-PCM": 5.6}}], "no_reactants'_complex": "By ωB97M-V at 25 °C, the lowest that was found lies above both the separate reactants and a saddle or held point that leads on from it, so it's left out, and the path starts from the separate reactants.", "another_path": {"mechanism": "oxidation in one step", "points": [{"point": "saddle 2", "what": "Between the two ends of its descents, In2–Br6 forms, Sb5–Br7 forms, In2–Sb5 breaks and Br6–Br7 breaks.", "unstable_mode_per_cm": "94i", "that_mode_mostly_changes": ["Br6–Br7", "Sb5–Br7", "In2–Br6"], "free_energy_at_25_C_kJ_per_mol": {"ωB97M-V": 28.3, "PBE0-D3(BJ)": -2.0, "r²SCAN-D4": -12.9, "LC-ωPBE-D3(BJ)": 30.9, "ωB97M-V in C-PCM": 17.2}, "energy_without_thermal_terms_by_ωB97M-V_kJ_per_mol": -50.0, "centre": "In2", "centre's_charge": 1.21, "centre's_neighbours": [{"atoms": "In2–Sb5", "group": "SbH₂, which leaves", "length_ang": 2.809, "bond_order": 0.91, "charge": 0.2}, {"atoms": "In2–O1", "group": "OH", "length_ang": 2.085, "bond_order": 0.52, "charge": -0.94, "hydrogen_bonds_accepted": 1, "angle_from_the_leaving_atom": 128}, {"atoms": "In2–O3", "group": "OH", "length_ang": 2.103, "bond_order": 0.5, "charge": -0.96, "hydrogen_bonds_accepted": 1, "angle_from_the_leaving_atom": 114}, {"atoms": "In2–O4", "group": "OH₂", "length_ang": 2.23, "bond_order": 0.32, "charge": -0.77, "hydrogen_bonds_accepted": 0, "angle_from_the_leaving_atom": 112}, {"atoms": "In2–Br6", "group": "Br(Br)", "length_ang": 5.355, "bond_order": 0, "charge": -0.16, "hydrogen_bonds_accepted": 0, "angle_from_the_leaving_atom": 87}], "other_changing_bonds": [{"atoms": "Sb5–Br7", "length_ang": 3.425, "bond_order": 0.14}, {"atoms": "Br6–Br7", "length_ang": 2.491, "bond_order": 0.8}], "other_imaginary_modes_counted_as_real_per_cm": ["15i"]}, "the products' complex"], "barrier_at_25_C_kJ_per_mol": {"ωB97M-V": 28.3, "PBE0-D3(BJ)": 0.0, "r²SCAN-D4": 0.0, "LC-ωPBE-D3(BJ)": 30.9, "ωB97M-V in C-PCM": 17.2}}, "net_reaction": {"about": "That bond's reaction with the neutral reagent, between separate molecules in the continuum with no explicit water, each at 1 mol/L but for water, which is pure. The path's own products may differ from these, as by taking up water. Against eight measured equilibria, ωB97M-V's net reactions are 28 kJ/mol (109%) too favourable for the four in which HF replaces a borate's OH, and 6 (47%) off on average for the rest.", "smiles": "BrBr + [OH][In]([OH])(<-[OH2])[SbH2] >> [Br][SbH2] + [OH][In]([OH])(<-[OH2])[Br]", "free_energy_at_25_C_kJ_per_mol": {"ωB97M-V": -236.1, "PBE0-D3(BJ)": -229.4, "r²SCAN-D4": -235.4, "LC-ωPBE-D3(BJ)": -242.6, "CCSD(T)": -235.2, "ωB97M-V in C-PCM": -225.9}, "energy_without_thermal_terms_by_ωB97M-V_kJ_per_mol": -235.5}, "other_saddles_or_held_points": {"about": "These are the structures' own B3LYP-D4 energies, with no thermal terms, above the separate reactants. None is on the paths above.", "list": [{"between": ["the products' complex", "a side reaction's product"], "is_a_saddle": true, "energy_kJ_per_mol": -82.9, "changing_bonds_ang": ["Sb–Br 3.35", "Br–H 2.46"]}, {"between": ["the reactants' complex", "a side reaction's product"], "is_a_saddle": true, "energy_kJ_per_mol": -81.1, "changing_bonds_ang": ["In–O 2.23", "Sb–H 2.13", "Br–Br 2.93", "Br–H 1.54"]}, {"between": ["the products' complex", "intermediate 1"], "is_a_saddle": true, "energy_kJ_per_mol": -59.9, "changing_bonds_ang": ["In–Br 5.47", "In–Br 3.44"]}]}, "starts_in_the_search": 21667, "series": ["In(OH)₂(H₂O) bound to an element of group V, in which what changes is the group that leaves", "M(OH)₂(H₂O)–SbH₂, in which what changes is the element M", "In(OH)₂(H₂O)–SbH₂ with each etchant"], "structures_ang": {"the separate cluster": ["O -1.112 -1.360 -0.042", "In -0.034 0.737 -0.012", "O -0.650 1.147 -1.964", "O -1.577 1.599 1.098", "Sb 2.546 0.442 0.978", "H -0.655 -2.000 -0.615", "H 0.086 0.996 -2.576", "H -1.125 -1.775 0.838", "H -2.349 1.727 0.526", "H 1.992 -0.805 2.027", "H 2.879 -0.708 -0.257"], "held point 1": ["O -0.611 0.261 -0.992", "In 0.465 -1.288 0.286", "O -0.909 -2.756 -0.332", "O 2.127 -1.338 -1.006", "Sb 0.746 -0.379 2.890", "Br -4.584 2.439 0.697", "Br -2.823 1.623 2.010", "O -2.981 -1.099 -0.841", "O 0.560 2.517 -0.174", "O 2.866 1.234 -0.876", "H -1.580 0.106 -0.904", "H -0.605 -3.162 -1.159", "H 1.442 2.126 -0.413", "H 1.848 -1.592 -1.899", "H 2.362 0.105 2.573", "H 1.252 -1.924 3.442", "H -2.302 -1.806 -0.648", "H -3.564 -1.090 -0.068", "H -0.375 1.182 -0.700", "H 0.473 3.308 -0.726", "H 2.628 0.263 -0.955", "H 3.565 1.269 -0.205"], "intermediate 1": ["O -2.356 2.074 -0.719", "In -0.663 1.038 -0.292", "O -1.100 -1.093 0.035", "O -0.795 1.294 1.936", "Sb -0.252 0.084 -3.326", "Br 1.423 -1.897 -3.253", "Br -3.048 -0.935 2.667", "O 1.758 0.277 2.158", "O 1.092 -2.142 1.029", "O 1.348 1.431 -0.203", "H -2.496 2.066 -1.679", "H -1.760 -1.186 0.772", "H 0.062 0.966 2.305", "H -1.498 0.699 2.308", "H 0.556 0.900 -4.583", "H -1.370 -0.712 -4.334", "H 2.529 0.536 2.685", "H 1.453 -1.352 1.500", "H -0.263 -1.552 0.372", "H 1.752 -2.359 0.353", "H 1.837 0.741 1.278", "H 1.791 1.122 -1.009"], "held point 2": ["O 1.911 -1.088 -0.469", "In -0.139 -0.758 -0.561", "O -0.732 -2.926 -0.333", "O -0.655 -0.390 -2.529", "Sb 0.261 2.434 -0.088", "Br -2.579 0.840 2.893", "Br -1.728 3.712 -1.174", "O -0.010 -0.716 1.698", "O 3.277 0.701 1.012", "O -2.321 -0.348 -0.115", "H 2.274 -1.111 -1.368", "H -1.668 -3.101 -0.533", "H 0.156 -0.308 -3.053", "H 2.775 0.058 0.439", "H 1.449 3.368 -0.882", "H 0.267 3.382 1.330", "H -2.504 0.071 0.769", "H -0.764 -0.262 2.162", "H -0.223 -3.537 -0.893", "H 3.637 1.352 0.392", "H 0.042 -1.608 2.082", "H -2.727 0.235 -0.779"], "intermediate 2": ["O 1.970 -1.107 -0.202", "In -0.074 -0.713 -0.508", "O -0.925 -2.796 -0.285", "O -0.381 -0.631 -2.551", "Sb 0.727 2.294 -0.145", "Br -3.218 -0.456 2.736", "Br -1.651 3.594 -0.570", "O -0.152 -0.700 1.757", "O 2.874 1.275 0.328", "O -2.204 0.081 -0.302", "H 2.351 -1.447 -1.027", "H -1.492 -2.911 0.498", "H 0.480 -0.622 -2.995", "H 2.657 0.304 0.110", "H 1.551 3.329 -1.210", "H 1.000 3.187 1.272", "H -2.603 -0.053 0.599", "H -1.064 -0.687 2.155", "H -1.464 -3.079 -1.044", "H 3.558 1.553 -0.304", "H 0.309 -1.459 2.152", "H -2.248 1.045 -0.462"], "saddle 1": ["O 3.146 -1.790 0.284", "In 1.181 -1.391 0.091", "O -0.610 -2.193 -0.461", "O 1.395 -0.324 -1.851", "Sb 0.289 2.141 0.506", "Br -2.601 -1.074 2.140", "Br 2.463 3.657 1.231", "O 0.612 -1.007 2.212", "O -1.947 1.280 -0.126", "O -1.250 -0.308 -2.249", "H 3.325 -2.095 1.189", "H -1.246 -2.074 0.273", "H 1.848 0.535 -1.794", "H 0.480 -0.148 -2.204", "H -0.640 2.941 1.699", "H -0.090 3.288 -0.706", "H -1.757 -0.543 -3.040", "H 0.974 -0.183 2.583", "H -1.805 0.759 -0.956", "H -2.204 0.608 0.549", "H -0.380 -0.950 2.314", "H -1.185 -1.129 -1.684"], "the products' complex": ["O -0.527 -0.898 -0.345", "In 0.099 1.131 -0.526", "O -1.075 1.675 1.297", "O 1.591 0.456 -2.148", "Sb -2.797 0.848 2.137", "Br 1.263 3.493 -0.402", "Br -1.746 1.735 -2.317", "O 1.805 0.458 0.901", "O 0.687 -1.795 1.812", "O 0.636 -2.020 -2.433", "H 0.117 -1.559 1.018", "H 0.025 -2.109 -3.179", "H 0.075 -1.714 -1.659", "H 1.358 -0.486 -2.391", "H -1.927 -0.548 2.630", "H -3.228 0.087 0.658", "H 1.510 -0.352 1.404", "H 2.039 1.125 1.566", "H -1.495 -0.929 -0.290", "H -1.024 2.623 1.503", "H 2.502 0.426 -1.814", "H 0.113 -1.648 2.580"], "saddle 2": ["O -1.953 0.225 0.501", "In -0.297 -0.896 1.091", "O 0.183 0.011 2.927", "O 1.377 0.110 0.014", "Sb -0.018 -3.691 1.074", "Br -1.184 -1.242 -4.178", "Br -0.801 -2.249 -1.932", "O -1.961 1.561 -1.771", "O 0.714 1.603 -2.068", "O 2.332 1.382 2.197", "H -2.169 0.847 1.214", "H 0.354 -0.663 3.602", "H -0.280 1.642 -2.022", "H 1.838 0.689 0.680", "H -1.025 -4.102 -0.259", "H 1.413 -3.720 0.135", "H -1.988 1.031 -0.916", "H -2.363 0.987 -2.441", "H 1.125 0.697 -0.762", "H 1.013 2.518 -1.961", "H 2.149 2.332 2.263", "H 1.540 0.927 2.611"]}, "run_times": ["search by a learned potential (OrbMol-v2) plus a model of solvation, 8 runs (11 to 22 atoms): 65 to 1,196 s each on 16 vCPUs (AMD EPYC, Intel Xeon).", "convergence of saddles, with the descents to their ends, by B3LYP-D4 in C-PCM water, in PySCF, 15 runs (22 atoms): 375 to 4,373 s each on 8 vCPUs (AMD EPYC, Intel Xeon).", "relaxation of the lowest candidates by B3LYP-D4 in C-PCM water, in PySCF, 11 runs (22 atoms): 635 to 4,235 s each on 8 vCPUs (AMD EPYC, Intel Xeon).", "vibrations by B3LYP-D4 in C-PCM water, in PySCF, 11 runs (22 atoms): 869 to 1,436 s each on 16 vCPUs (AMD EPYC, Intel Xeon).", "def2-TZVPD single points in PySCF, in four functionals in SMD water, and in ωB97M-V also in C-PCM and a vacuum, 16 runs (22 atoms): 488 to 1,083 s each on 8 vCPUs (AMD EPYC, Intel Xeon).", "relaxation of the lowest candidates by B3LYP-D4 in C-PCM water, in PySCF, 5 runs (2 to 11 atoms): 15 to 268 s each on 4 vCPUs (AMD EPYC).", "vibrations by B3LYP-D4 in C-PCM water, in PySCF, 5 runs (2 to 11 atoms): 10 to 253 s each on 4 vCPUs (AMD EPYC).", "search by a learned potential (OrbMol-v2) plus a model of solvation, 3 runs (2 to 9 atoms): 14 to 212 s each on 4 vCPUs (AMD EPYC).", "def2-TZVPD single points in PySCF, in four functionals in SMD water, and in ωB97M-V also in C-PCM and a vacuum, 5 runs (2 to 11 atoms): 29 to 150 s each on 4 vCPUs (AMD EPYC, Intel Xeon)."]}